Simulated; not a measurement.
{"formula": "BaCuSF", "space_group": "P4/nmm", "property": "the gap in a hybrid made for molecules, with unscreened exchange at long range", "method": {"name": "a long-range corrected hybrid, starting from the crystal as relaxed in r²SCAN", "program": "dft", "settings": {"hybrid": "LC-wPBE"}, "run_in": "LC-ωPBE", "as_run": ["The DFT code calculated the crystal as relaxed in r²SCAN, with no atom moved, in LC-ωPBE, which has no exact exchange at short range and 100% at long range, on PBE."], "in_general": "CAM-B3LYP (Yanai et al., 2004) and LC-ωPBE (Vydrov and Scuseria, 2006) lack a crystal's screening. Spin–orbit coupling and zero-point motion are left out. Allowing for those, in our tests CAM-B3LYP's gaps were 1 to 3 eV too wide in semiconductors and main-group oxides, and LC-ωPBE's 4 to 5, reaching 5 and 7 with partly filled d shells. CAM-B3LYP was within about 1 eV in alkali halides and alkaline-earth fluorides. The DFT code gives the levels and the moments. Our own scripts find the band edges, taking levels between the k-mesh's points from a like hybrid of shorter range."}, "notes": ["The DFT code calculated the crystal as relaxed in r²SCAN, with no atom moved, in LC-ωPBE, which has no exact exchange at short range and 100% at long range, on PBE."], "structure": {"origin_choice": 2, "cell": {"a": 4.092, "c": 9.071}, "sites": [["Ba", "2c", 0.25, 0.25, 0.3209], ["Cu", "2a", 0.75, 0.25, 0], ["S", "2c", 0.25, 0.25, 0.8568], ["F", "2b", 0.75, 0.25, 0.5]], "relaxed_in": "r²SCAN", "starting_structure": "a calculated one from the Materials Project"}, "values": {"band_gap_by_LC-ωPBE_in_eV": 7.57}, "notes_on_the_results": {"notes": ["Band gap (LC-ωPBE): 7.57 eV, direct, at Γ. r²SCAN's own gap is 1.86 eV, and direct."]}, "run_times": {"this_calculation": ["LC-ωPBE single point (8 atoms, 64 k-points): 32 s on 16 vCPUs (Intel Xeon)."]}}